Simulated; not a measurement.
{"formula": "CoRu4Ir4", "space_group": "I4/mmm", "property": "orbital make-up of the electronic states", "method": {"name": "r²SCAN, with Löwdin's projections of the states", "program": "our DFT code", "known_error": "In our tests on 61 crystals, our DFT code and VASP agreed within 0.05 eV on a centre and 1 point on a share nine times in ten, but another choice of orbitals often changes a share by 10 to 60% of itself, and typically moves a centre by 0.1 eV, or by 0.3 for an early metal's d and 0.7 for a metal's p."}, "notes": ["Our DFT code projects the states on free atoms' orbitals, made orthogonal by Löwdin's method, and our own script averages over energy, so counts and shares are approximate.", "A shell's centre is the mean energy of the middle 80% of its filled states, over all its element's atoms, and its marks are the means around their 10% and 90% points. Its count includes its share of the bonds, so a formally empty shell has one too.", "Energies are from the Fermi level, and states are counted down to −12 eV. A shell may have gaps between its marks, so its centre is a mean and needn't be a level. Weight in a distant band can pull a mark far out, and the centre too.", "Densities of states are of both spins, and are converged to about 5%, except beside narrow peaks and in dips. Those at the Fermi level are averaged over about 0.1 eV, so beside a steep edge they take in its tail.", "The rest of the states lies in shells that aren't named, such as most elements' outer s, or in no orbital, as between the atoms. Most metals' empty p shells aren't projected on, so their neighbours' counts and shares take in part of that weight.", "These states are calculated without spin–orbit coupling, which would split Ir 5d.", "The remaining notes are on the crystal's structure and ground state.", "r²SCAN puts the magnetic metals Cr, Fe and Co too low in energy beside many of their compounds, so one that has been made can seem unstable, most of all where that element is among its competing phases.", "r²SCAN can give a metal moments that are too large, or that the real one lacks, and can choose the wrong order."], "values": {"filled_shells": {"Co 3d": {"electrons_per_atom": 7.7, "centre_eV": -2.34, "lower_mark_eV": -4.7, "upper_mark_eV": -0.6}, "Ru 4d": {"electrons_per_atom": 7.2, "centre_eV": -3.35, "lower_mark_eV": -6.2, "upper_mark_eV": -0.8}, "Ir 5d": {"electrons_per_atom": 7.8, "centre_eV": -3.87, "lower_mark_eV": -6.4, "upper_mark_eV": -1.0}}, "states_at_the_fermi_level_per_eV_per_atom": 0.89, "mean_states_per_eV_per_atom_in_ranges_from_the_fermi_level": {"−1.5 to 0 eV": 1.08, "−0.3 to 0 eV": 0.84, "0 to 0.3 eV": 0.94, "0 to 1.5 eV": 1.15}, "shares_at_the_fermi_level_percent": {"Ru 4d": 46, "Ir 5d": 35, "Co 3d": 13, "the rest": 6}, "states_at_the_fermi_level_per_eV_per_atom_of_its_element": {"Co 3d": 1.03, "Ru 4d": 0.92, "Ir 5d": 0.7}}, "structure": {"cell": {"a": 8.039, "c": 3.779}, "sites": [["Co", "2a", 0, 0, 0], ["Ru", "8i", 0.3373, 0, 0], ["Ir", "8h", 0.3331, 0.3331, 0]], "relaxed_in": "r²SCAN", "starting_structure": "a calculated one from the Alexandria database"}, "ground_state": {"method": "r²SCAN", "program": "our DFT code", "energy_above_hull_meV_per_atom": 72, "magnetic_order": "ferromagnetic"}, "notes_on_the_results": {"notes": ["Within 1.5 eV of the Fermi level the density of states, per eV and atom and averaged over about 0.1 eV, is highest (1.44) at +0.95 eV. Within 1.5 eV of the Fermi level it is lowest (0.83) at −0.15 eV."]}, "run_times": {"this_property": ["Our DFT code, r²SCAN single point with density of states (9 atoms, 10×10×10 k-mesh, 19×19×19 k-mesh for the density of states, spin-polarised): 96 s on 16 vCPUs (Intel Xeon)."]}}